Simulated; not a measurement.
{"material": "amorphous Sn₅₈Zn₄₂ oxide", "nominal_atomic_percent": {"O": 61.24, "Sn": 22.48, "Zn": 16.28}, "how_its_cells_were_made": "The learned potential PET-MAD-S 1.6 cooled 6 melts of about 98 atoms (starting temperature 3200 to 3500 K) at 70 to 220 K/ps, with its pressure corrected to DFT's, to 45% of their starting temperature, and then to 300 K in a few ps. VASP, in r²SCAN+rVV10 without spin, then relaxed each glass's atoms and volume at 0 K. Springs kept the hot anions from pairing. So fast a quench leaves more disorder than a real glass has, and the composition may really crystallise or unmix.", "cell": "Number 5 of 6. One cell's values scatter about the glass's.", "atoms_in_the_cell": {"O": 60, "Sn": 22, "Zn": 16}, "structure": {"method": "A learned potential's quench, last relaxed in r²SCAN+rVV10 by our DFT code.", "cubic_cell_side_angstrom": 10.585, "positions_angstrom": {"O": [[2.22, 7.13, 3.55], [9.82, 2.44, 8.05], [7.75, 10.21, 1.32], [1.97, 10.1, 3.57], [1.5, 5.94, 9.39], [9.82, 1.24, 0.07], [4.03, 6.41, 10.11], [9.89, 8.19, 3.08], [9.17, 8.52, 5.99], [9.42, 6.55, 1.0], [1.88, 5.36, 1.72], [10.53, 2.89, 5.16], [9.66, 10.12, 8.47], [4.12, 3.87, 9.33], [7.94, 6.71, 8.82], [9.32, 4.34, 10.15], [6.06, 5.01, 7.39], [4.54, 7.1, 2.27], [6.71, 8.03, 0.51], [6.78, 4.86, 10.49], [6.3, 7.92, 6.69], [1.75, 3.11, 0.05], [7.72, 2.98, 1.78], [5.61, 1.48, 0.45], [6.64, 1.22, 3.26], [1.6, 8.52, 5.91], [4.54, 9.27, 9.7], [3.17, 6.31, 7.04], [10.39, 7.32, 7.86], [4.61, 3.3, 6.14], [4.68, 0.77, 5.01], [9.03, 5.05, 7.12], [0.87, 2.06, 2.49], [1.86, 3.96, 7.33], [2.21, 1.53, 5.39], [7.13, 8.78, 3.57], [5.37, 3.67, 3.76], [7.4, 0.73, 6.43], [3.85, 1.92, 2.54], [0.35, 5.86, 5.47], [7.02, 5.96, 2.27], [4.91, 6.04, 4.77], [9.27, 0.57, 3.59], [4.3, 8.8, 4.36], [1.51, 0.93, 8.22], [9.95, 8.77, 0.19], [9.73, 4.68, 3.05], [7.21, 2.69, 8.66], [6.9, 10.39, 9.04], [7.72, 6.03, 5.08], [2.28, 0.24, 0.07], [7.79, 3.38, 5.18], [4.47, 4.51, 1.46], [1.96, 8.26, 1.04], [0.0, 0.36, 5.97], [4.72, 9.85, 1.92], [2.55, 4.12, 4.09], [1.62, 9.06, 8.81], [4.01, 9.55, 7.08], [4.42, 1.39, 8.21]], "Sn": [[8.12, 7.05, 6.86], [3.19, 10.52, 8.75], [3.53, 5.58, 3.16], [6.2, 4.54, 5.4], [0.41, 10.31, 10.08], [5.64, 6.29, 0.73], [6.02, 10.04, 0.29], [0.22, 9.23, 7.11], [5.72, 2.68, 2.05], [3.72, 2.51, 4.46], [2.79, 4.78, 10.57], [8.49, 8.35, 1.57], [9.4, 4.57, 5.08], [7.81, 4.61, 8.74], [3.97, 4.55, 7.53], [8.32, 1.04, 8.22], [0.61, 0.96, 4.09], [5.64, 10.16, 3.67], [3.11, 8.7, 2.58], [1.15, 5.91, 7.35], [0.84, 2.19, 6.86], [8.45, 4.8, 1.39]], "Zn": [[2.63, 7.72, 9.87], [5.45, 2.46, 9.42], [10.58, 2.9, 9.92], [4.37, 7.64, 6.08], [6.37, 7.02, 3.79], [5.78, 9.04, 8.1], [0.67, 7.0, 1.77], [2.95, 9.99, 5.43], [8.73, 1.27, 1.72], [5.5, 0.91, 6.76], [7.95, 1.54, 4.73], [8.85, 9.39, 4.34], [9.75, 7.08, 9.68], [2.39, 1.71, 1.28], [0.95, 3.94, 2.82], [0.6, 7.57, 4.52]]}}, "density": {"method": "The volume that VASP's r²SCAN+rVV10 gave after the learned potential's quench.", "known_error": "It was 4% from the measured density (root mean square) in 45 oxide glasses and dense films.", "g_per_cm3": 6.47}, "thermal_conductivity": {"method": "Calculated by the harmonic theory of Allen and Feldman, in r²SCAN+rVV10 without spin, by our plane-wave PAW DFT code. That relaxed the cell's atoms again at its volume, to 0.003 eV/Å, and found its force constants by perturbation theory, at 500 eV and Γ. They were interpolated to 4×4×4 wavevectors, with the long-ranged forces of the Born charges. A mode's diffusivity sums its couplings to the others by the heat flux, and we gave that sum's delta function a Gaussian's standard deviation of 1 meV, which is four spacings of the lower half of the modes. The modes have Bose–Einstein statistics, and the structure is frozen at every temperature. Anharmonicity, the long free paths of sound waves, any electrons' heat and a film's interfaces are left out.", "known_error": "It usually reads low, and it failed its check on films. For about 55 bulk oxide glasses at room temperature, it gave a median 0.8 of the measured value, and 0.65 to 1.1 for eight in ten. About a quarter of those were measured as diffusivities, which we multiplied by our own heat capacities. For 19 oxide and nitride films the median was 0.8 too, but that range was 0.5 to 1.6, and it predicted the changes between one laboratory's films no better than assuming none. In–Zn and In–Ga–Zn oxides read 0.45 to 0.75, and no oxide of Hf or Zr could be checked. Other temperatures are nearly unchecked, and the cold values can be much lower still, as Si₃N₄'s was at 100 K.", "at_300_k_w_per_m_k": 0.859, "along_x_y_and_z_at_300_k_w_per_m_k": [0.882, 0.872, 0.822], "by_temperature_w_per_m_k": {"100 K": 0.477, "150 K": 0.63, "200 K": 0.735, "250 K": 0.808, "300 K": 0.859, "400 K": 0.921, "500 K": 0.956, "600 K": 0.976}}, "dielectric_response": {"method": "Perturbation theory in r²SCAN+rVV10 by our DFT code, on a shifted 2×2×2 mesh, with the ions' part from the harmonic modes at Γ. One soft mode can dominate that part in a cell.", "known_error": "These weren't themselves checked against measurements. In 356 oxide cells both constants were a median 2% above those of a method in VASP, whose static constant erred by about 25% against measured oxides. That one was 1.6 to 1.8 times too high for five of nine films with much La or Zr, and only 0.4 to 0.6 of the four highest measured constants, those of Nb₂O₅, SrTa₂O₆, LaLuO₃ and a bismuth borate.", "electronic_dielectric_constant": 4.34, "static_dielectric_constant": 19.1, "mean_born_charges_e": {"O": -2.09, "Sn": 4.06, "Zn": 2.24}}, "notes_on_the_results": {"remarks": ["1 of the 6 melts showed Bragg peaks at first, and ended amorphous only when cooled again, faster."]}, "run_times": ["r²SCAN+rVV10 relaxation, perturbation theory with a field and Allen–Feldman sums in our DFT code (98 atoms): 618 s on 16 vCPUs (AMD EPYC)."]}